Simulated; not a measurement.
{"formula": "RbBS3", "space_group": "P2_1/c", "property": "point defect", "of": {"defect": "S vacancy", "site": ["S", "4e", 0.31, 0.5972, 0.348]}, "method": {"name": "HSE06 supercell at one k-point, with the atoms held where r²SCAN left them after a search in PBEsol, and corrected for its size", "program": "VASP 6.6.1, with our DFT code for the band gap and the permittivities, and pydefect 0.10.1 for the correction", "known_error": "Seven anion vacancies' levels were 0.5 eV from measured ones on average."}, "notes": ["Only the nearest neighbours are listed, so longer bonds may be left out.", "The remaining notes are on the crystal's structure and ground state.", "The gap in r²SCAN is typically 20 to 30% too narrow, by our tests."], "caution": "Some of these results are doubtful; see the notes after them.", "values": {"host_band_gap_eV": 3.47, "stable_charges": null, "transition_levels": [{"charges": "0/-2", "above_valence_band_eV": null, "below_conduction_band_eV": null}]}, "structure": {"cell": {"a": 7.128, "b": 11.925, "c": 5.83, "beta": 105.04}, "sites": [["Rb", "4e", 0.2412, 0.0802, 0.2976], ["B", "4e", 0.2084, 0.7317, 0.1839], ["S", "4e", 0.0557, 0.6962, 0.8731], ["S", "4e", 0.31, 0.5972, 0.348], ["S", "4e", 0.4337, 0.6772, 0.6689]], "relaxed_in": "r²SCAN", "starting_structure": "a measured one from the Crystallography Open Database"}, "ground_state": {"method": "r²SCAN", "program": "our DFT code", "energy_above_hull_meV_per_atom": 0, "magnetic_order": "none"}, "notes_on_the_results": {"notes": ["Charges from +2 to −2 were calculated, in a supercell of 60 atoms whose images lie 10.3 Å apart. There, at one mean-value k-point, away from Γ, VASP relaxed 16 defect structures with PBEsol, and then, with r²SCAN, the best at each charge that the defect held. A relaxation stops, often at its first step in the second functional, once it is predicted to gain under 4 meV more in the first or 8 meV in the second, and that gain is counted. One that runs out of steps may have up to 50 meV left. The size correction (after Kumagai and Oba) uses a static permittivity of 5.9 to 9.0 by axis. Of three sites it is on the one that is lowest at a charge of 0, by 0.00 and 2.72 eV in PBEsol. Its other charges were started only there, and on another site its levels may differ.", "VASP then ran HSE06 on three of the defect's structures and on the perfect cell, with the atoms held. Those are the states that were stable in r²SCAN or might become so, and the hybrid hasn't tested any other charge. The valence-band top is the perfect cell's highest level, moved by r²SCAN's step from its k-point to the true top, and the gap of 3.5 eV is HSE06's by our DFT code.", "The study in r²SCAN has these doubts. At a charge of −2, but for the move of the conduction-band bottom to HSE06's, electrons are bound hardly more deeply than in the perfect crystal, if at all, and may lie on the host. So that charge isn't counted. Whether a charge more negative than 0 is stable isn't known, since that turns on an energy that this method can't give. The hybrid ran only on its structures, so a level beside a charge of −2 isn't settled here either.", "As the Fermi level rises through the gap, the defect's charge seems to go from 0 to −2. (0/−2) isn't settled, and came out 2.48 eV above the valence-band top and 0.99 eV below the conduction-band bottom. It takes more than one electron at once (negative U), and there the charge −1 lies 0.11 eV higher. No positive state was found to be stable in the gap.", "Counting from the valence-band top, the study from r²SCAN's energies, in the same gap, has (0/−2) at 2.40 eV. Not all of that study's levels are settled.", "At a charge of 0, one S atom nearby moves 1.1 Å, to lie between two empty sites, and then has 2 B at 1.94 Å. At a charge of −2, one S atom nearby moves 1.2 Å, to lie between two empty sites, and then has 2 B at 1.94 Å, while one other S atom moves 0.9 Å towards the site.", "HSE06 often makes so wide a gap too narrow, by a few tenths of an eV or, in the widest, by over 2 eV, so levels may lie further from one edge or both than is given, and one just inside the true gap may be missed."]}, "run_times": {"this_property": ["Our DFT code, r²SCAN single point (20 atoms, 24 k-points): 10 s on 4 vCPUs (Intel Xeon).", "Our DFT code, HSE06 single point with band energies (20 atoms, 24 k-points, bands at 4 k-points): 93 s on 32 vCPUs (AMD EPYC).", "Our DFT code, r²SCAN single point with band energies (20 atoms, 40 k-points, bands at 4 k-points): 23 s on 4 vCPUs (AMD EPYC).", "Our DFT code, r²SCAN DFPT Γ-point phonons, permittivity and Born charges with their ground state (20 atoms, 40 k-points, further k-points of its own for the field's response): 43 s on 16 vCPUs (AMD EPYC).", "pydefect, finite-size charge corrections, 15 runs: 2 to 4 s each on 4 vCPUs (AMD EPYC), summing to 47 s.", "Its runs, timed or not, include those on the perfect crystal, and the semilocal search for the defect's structures."]}}